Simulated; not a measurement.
{"formula": "BeGeAs2", "space_group": "I-42d", "property": "electric field gradients and quadrupole couplings", "method": {"name": "r²SCAN", "program": "dft", "known_error": "In our tests on 74 crystals, 83 quadrupole couplings of various elements lay typically 10% from the measured ones, and within 25% four times in five, though small ones can be far off."}, "notes": ["The gradients are for atoms at rest. Vzz is the tensor's principal value of largest size. A coupling is the size of eQVzz/h, for the isotope's tabulated quadrupole moment Q (Stone, IAEA, INDC(NDS)-0833, 2021)."], "values": {"sites": {"Be": {"Vzz_1e21_V_per_m2": -0.025, "asymmetry": 0.0, "isotope": "9Be", "quadrupole_coupling_size_MHz": 0.032, "highest_NQR_line_MHz": 0.016}, "Ge": {"Vzz_1e21_V_per_m2": 0.32, "asymmetry": 0.0, "isotope": "73Ge", "quadrupole_coupling_size_MHz": 1.53, "highest_NQR_line_MHz": 0.255}, "As": {"Vzz_1e21_V_per_m2": -21.3, "asymmetry": 0.62, "Vzz_axis": "at 32° to its shortest bond (to Be)", "isotope": "75As", "quadrupole_coupling_size_MHz": 160, "highest_NQR_line_MHz": 85.2}}}, "structure": {"cell": {"a": 5.399, "c": 10.85}, "sites": [["Be", "4a", 0, 0, 0], ["Ge", "4b", 0, 0, 0.5], ["As", "8d", 0.2217, 0.25, 0.125]], "relaxed_in": "r²SCAN", "starting_structure": "a calculated one from the Materials Project"}, "ground_state": {"method": "r²SCAN", "program": "dft", "energy_above_hull_meV_per_atom": 0, "magnetic_order": "none"}, "notes_on_the_results": {"notes": ["By Löwdin's projections, As's p orbital along the axis of Vzz holds 1.33 electrons, and the two across it 1.07 each on average. These counts move charge from anions to cations, so they compare only between sites with like neighbours, and to about 0.03 electron. They can explain a change of tens of percent in a gradient, but no smaller one.", "The remaining notes are on the crystal's structure and ground state.", "At its size, the gap in r²SCAN is typically 20 to 40% too narrow, by our tests, and can be under half the real one."]}, "run_times": {"this_property": ["r²SCAN single point with electric field gradients (8 atoms, 245 k-points): 8 s on 4 vCPUs (AMD EPYC).", "r²SCAN single point (8 atoms, 245 k-points): 11 s on 4 vCPUs (AMD EPYC).", "Together these used 76 vCPU-seconds."]}}